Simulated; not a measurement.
{"formula": "Ta2Mn3Fe", "space_group": "R-3m", "property": "altermagnetism and spin splitting", "method": {"name": "r²SCAN", "program": "dft", "known_error": "Its classing of a given order agreed with a second analysis for all 137 antiferromagnets in our tests, so it is as sure as the calculated order and structure."}, "notes": ["The values leave out spin–orbit coupling.", "The remaining notes are on the crystal's structure and ground state.", "r²SCAN puts the magnetic metals Cr, Fe and Co too low in energy beside many of their compounds, so one that has been made can seem unstable, most of all where that element is among its competing phases.", "r²SCAN can give a metal moments that are too large, or that the real one lacks, and can choose the wrong order."], "caution": "The crystal's structure or ground state is in some doubt; see the notes after the results.", "structure": {"cell": {"a": 4.875, "c": 11.889}, "sites": [["Ta", "6c", 0, 0, 0.3749], ["Mn", "9d", 0.5, 0, 0.5], ["Fe", "3a", 0, 0, 0]], "relaxed_in": "r²SCAN", "starting_structure": "a calculated one from the Alexandria database"}, "values": {"is_altermagnet": false, "largest_spin_moment_within_a_sphere_μB": 2.29}, "ground_state": {"method": "r²SCAN", "program": "dft", "energy_above_hull_meV_per_atom": 41, "magnetic_order": "antiferromagnetic", "kind_of_order_is_decided_in_this_method": false}, "notes_on_the_results": {"notes": ["In the calculated order, spins are opposed in 1/6 of the Fe–Mn pairs at 2.43 Å and in 1/3 of the Mn–Mn pairs at 2.44 Å. The real crystal's pattern can be another.", "It isn't an altermagnet, since a translation takes one spin's atoms to the other's, which makes the two spins' bands the same at every k-point. None of the orders that were searched is one.", "The remaining notes are on the crystal's structure and ground state.", "Another structure of this formula, one built by analogy with a form of Nb₂Mn₃Fe, in space group P6_3/mmc, lies 17 meV per atom below the crystal.", "The magnetic order is undecided, since the lowest states are too close to rank with confidence.", "In its magnetic order, a distortion strains the crystal by up to 1.3% and shifts atoms by up to 0.05 Å, which is averaged out in the structure that is given."]}}